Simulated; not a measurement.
{"formula": "RbH2BrF8", "space_group": "C2/m", "property": "Bader charges", "method": {"name": "r²SCAN, with Bader's analysis of the density", "program": "our DFT code", "known_error": "In our tests on over 100 crystals, our DFT code's and VASP's mean charges of an element differed by 0.01 e in the median, and by about 0.3 e at most, in perchlorates, where our DFT code's match a calculation with all the electrons."}, "notes": ["Sites are numbered by element in the order of the structure's list, and are given only where an element's atoms differ by 0.05 e or more.", "A Bader charge is not an oxidation state: in a salt it's usually smaller, and in an alloy it also counts how the atoms share the space.", "Our own script averages the atoms' charges, and gives any maximum of the density on a bond between two like atoms of a non-metal or metalloid to those atoms.", "The remaining notes are on the crystal's structure and ground state.", "The gap of a halide in r²SCAN is typically 25 to 35% too narrow, by our tests."], "structure": {"cell": {"a": 8.747, "b": 5.475, "c": 7.897, "beta": 102.25}, "sites": [["Rb", "2a", 0, 0, 0], ["H", "4i", 0.2985, 0, 0.763], ["Br", "2c", 0, 0, 0.5], ["F", "4i", 0.2219, 0, 0.5534], ["F", "4i", 0.3182, 0, 0.8859], ["F", "8j", 0.0029, 0.2367, 0.6718]], "relaxed_in": "r²SCAN", "starting_structure": "a calculated one from the Alexandria database"}, "values": {"mean_charges_e": {"Rb": 0.94, "H": 0.75, "Br": 2.42, "F": -0.61}, "charges_of_unlike_sites_e": {"F1": -0.55, "F2": -0.77, "F3": -0.55}, "mean_basin_volumes_Å3": {"Rb": 27.3, "H": 1.1, "Br": 9.1, "F": 16.4}}, "ground_state": {"method": "r²SCAN", "program": "our DFT code", "energy_above_hull_meV_per_atom": 39, "magnetic_order": "none"}, "notes_on_the_results": {"notes": ["The basins leave out 8% of the cell, where the density is under 0.001 electrons per bohr³."]}, "run_times": {"this_property": ["Our DFT code, r²SCAN single point with Bader charges (12 atoms, 196 k-points): 24 s on 4 vCPUs (Intel Xeon)."]}}